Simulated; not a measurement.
{"formula": "Y2Zn2Ga3", "space_group": "Cmcm", "property": "orbital make-up of the electronic states", "method": {"name": "r²SCAN, with Löwdin's projections of the states", "program": "our DFT code", "known_error": "In our tests on 61 crystals, our DFT code and VASP agreed within 0.05 eV on a centre and 1 point on a share nine times in ten, but another choice of orbitals often changes a share by 10 to 60% of itself, and typically moves a centre by 0.1 eV, or by 0.3 for an early metal's d and 0.7 for a metal's p."}, "notes": ["Our DFT code projects the states on free atoms' orbitals, made orthogonal by Löwdin's method, and our own script averages over energy, so counts and shares are approximate.", "A shell's centre is the mean energy of the middle 80% of its filled states, over all its element's atoms, and its marks are the means around their 10% and 90% points. Its count includes its share of the bonds, so a formally empty shell has one too.", "In our tests against measurement (in arXiv:1505.05245 and arXiv:2007.11150), r²SCAN put the d states of Zn and Cd 1.6 to 3.2 eV too high.", "Energies are from the Fermi level, and states are counted down to −17 eV. A shell may have gaps between its marks, so its centre is a mean and needn't be a level. Weight in a distant band can pull a mark far out, and the centre too.", "Densities of states are of both spins, and are converged to about 5%, except beside narrow peaks and in dips. Those at the Fermi level are averaged over about 0.1 eV, so beside a steep edge they take in its tail.", "The rest of the states lies in shells that aren't named, such as most elements' outer s, or in no orbital, as between the atoms. Most metals' empty p shells aren't projected on, so their neighbours' counts and shares take in part of that weight.", "The d shell of Y is wide enough to take in part of the neighbours' states, so its weight in the filled states and at the Fermi level can be too high."], "structure": {"cell": {"a": 4.269, "b": 18.465, "c": 6.873}, "sites": [["Y", "4c", 0, 0.0501, 0.25], ["Y", "4c", 0, 0.8425, 0.25], ["Zn", "8f", 0, 0.3151, 0.5635], ["Ga", "4c", 0, 0.2241, 0.25], ["Ga", "8f", 0, 0.44, 0.0718]], "relaxed_in": "r²SCAN", "starting_structure": "a calculated one from the Alexandria database"}, "values": {"filled_shells": {"Y 4d": {"electrons_per_atom": 2.2, "centre_eV": -2.21, "lower_mark_eV": -6.9, "upper_mark_eV": -0.4}, "Zn 3d": {"electrons_per_atom": 9.9, "centre_eV": -7.69, "lower_mark_eV": -8.1, "upper_mark_eV": -7.3}, "Ga 4s": {"electrons_per_atom": 1.2, "centre_eV": -6.87, "lower_mark_eV": -9.1, "upper_mark_eV": -3.0}, "Ga 4p": {"electrons_per_atom": 2.8, "centre_eV": -2.62, "lower_mark_eV": -6.8, "upper_mark_eV": -0.8}}, "states_at_the_fermi_level_per_eV_per_atom": 0.27, "mean_states_per_eV_per_atom_in_ranges_from_the_fermi_level": {"−1.5 to 0 eV": 0.52, "−0.3 to 0 eV": 0.26, "0 to 0.3 eV": 0.27, "0 to 1.5 eV": 0.31}, "shares_at_the_fermi_level_percent": {"Y 4d": 61, "Ga 4p": 29, "Ga 4s": 2, "Zn 3d": 1, "the rest": 8}, "states_at_the_fermi_level_per_eV_per_atom_of_its_element": {"Y 4d": 0.57, "Zn 3d": 0.008, "Ga 4s": 0.012, "Ga 4p": 0.18}}, "ground_state": {"method": "r²SCAN", "program": "our DFT code", "energy_above_hull_meV_per_atom": 7, "magnetic_order": "none"}, "notes_on_the_results": {"notes": ["Within 1.5 eV of the Fermi level the density of states, per eV and atom and averaged over about 0.1 eV, is highest (0.87) at −0.95 eV. It stays above half of that from −1.88 to −0.58 eV, which reaches beyond those 1.5 eV. Within 1.5 eV of the Fermi level it is lowest (0.16) at +0.45 eV."]}, "run_times": {"this_property": ["Our DFT code, r²SCAN single point with density of states (14 atoms, 405 k-points, 2,560-point k-mesh for the density of states): 72 s on 16 vCPUs (AMD EPYC)."]}}